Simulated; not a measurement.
{"formula": "Cd4TeSe2S", "space_group": "I-42m", "property": "point defect", "of": {"defect": "Se vacancy"}, "method": {"name": "r²SCAN+rVV10 supercell at one k-point, searched from several starting structures in PBEsol, corrected for its size, and set against HSE06's band edges", "program": "VASP 6.6.1, with our DFT code for the band edges and the permittivity, and pydefect 0.10.1 for the correction", "known_error": "Seven anion vacancies' levels were 0.6 eV from measured ones on average; formation energies were 0.5 eV off for Schottky and Frenkel pairs, nearly all in halides, and a like calculation of neutral oxygen vacancies was 0.8 eV off."}, "notes": ["Charges from +2 to 0 were calculated, in a supercell of 48 atoms whose images lie 11.5 Å apart. There, at one mean-value k-point, away from Γ, VASP relaxed seven defect structures with PBEsol, and then, with r²SCAN+rVV10, the best at each charge that the defect held. A relaxation stops, often at its first step in the second functional, once it is predicted to gain under 4 meV more in the first or 8 meV in the second, and that gain is counted. One that runs out of steps may have up to 50 meV left. The size correction (after Kumagai and Oba) uses a static permittivity of 10.0.", "The remaining notes are on the crystal's structure and ground state.", "Without spin–orbit coupling, a narrow gap in r²SCAN+rVV10 of a compound of Sb, Te, Hg or Tl can be too wide as well as too narrow.", "With spin–orbit coupling a gap in r²SCAN+rVV10 is usually too narrow, so it needn't be nearer the real one than the gap without."], "caution": "Some of these results are doubtful; see the notes after them.", "values": {"host_band_gap_eV": 1.56, "stable_charges": [2, 0], "further_charges_may_be_stable": true, "transition_levels": [{"charges": "+2/0", "above_valence_band_eV": 0.86, "below_conduction_band_eV": 0.69}], "formation_energy_with_fermi_level_at_valence_band_top_eV": {"+2": -0.27, "+1": 1.15, "0": 1.46}, "formation_energy_with_fermi_level_in_mid_gap_eV": 1.29, "growth_for_these_energies": {"favours_the_defect": "most", "chemical_potentials_from_elements_at_0_K_eV": {"Se": -1.45}, "in_equilibrium_with": ["the phases into which the crystal would decompose, in its place", "elemental Cd", "solid CdSe from the Materials Project"]}, "opposite_growth": {"chemical_potentials_from_elements_at_0_K_eV": {"Se": -0.42}, "in_equilibrium_with": ["the phases into which the crystal would decompose, in its place", "elemental Te", "solid CdSe from the Materials Project", "solid CdTe from the Materials Project"], "adds_to_formation_energy_eV": 1.03}}, "structure": {"cell": {"a": 6.148, "c": 12.239}, "sites": [["Cd", "8i", 0.2318, 0.2318, 0.6266], ["Te", "2a", 0, 0, 0], ["Se", "4d", 0, 0.5, 0.25], ["S", "2b", 0, 0, 0.5]], "relaxed_in": "r²SCAN+rVV10", "starting_structure": "a calculated one from the Alexandria database"}, "ground_state": {"method": "r²SCAN+rVV10", "program": "our DFT code", "energy_above_hull_meV_per_atom": 11, "magnetic_order": "none"}, "notes_on_the_results": {"notes": ["Aligned by the mean electrostatic potential, HSE06's valence-band top lies 0.26 eV below r²SCAN+rVV10's, and its conduction-band bottom 0.23 eV above r²SCAN+rVV10's, whose gap is 1.07 eV with the supercell's settings. These values leave out spin–orbit coupling, which narrows the ground state's gap by 0.12 eV. Unless it is said below, a deep level stays put while those edges move, so its depth changes by that edge's shift.", "The level (+2/0) takes more than one electron at once (negative U), and there the charge +1 lies 0.55 eV higher.", "At a charge of +2, its 4 nearest Cd (at first 2.65 Å away) move about 0.65 Å outwards. At a charge of 0, its 4 nearest Cd (at first 2.65 Å away) move by up to 0.7 Å outwards and 0.7 Å inwards.", "These energies put the crystal 11 meV per atom above its competing phases of other formulas, which is within the functional's error, so it is taken as level with them, which narrows the chemical potentials' range or fixes them.", "No run was made at a negative charge, since the search stops where PBEsol shows no level of the defect's own for more electrons, so such a state isn't ruled out.", "With the Fermi level less than 0.14 eV above the valence-band top its energy is below zero, so it would form until it had pushed the Fermi level back."]}, "run_times": {"this_property": ["Our DFT code, r²SCAN single point, 2 runs (8 atoms): 5 s (36 k-points) and 15 s (200 k-points) on 4 vCPUs (AMD EPYC).", "Our DFT code, r²SCAN single point with band energies, 2 runs (8 atoms, 36 k-points): 4 s (bands at 3 k-points) and 19 s (bands at 49 k-points) on 4 vCPUs.", "Our DFT code, HSE06 single point (8 atoms, 75 k-points): 49 s on 16 vCPUs (AMD EPYC).", "Our DFT code, r²SCAN single point with band energies (8 atoms, 75 k-points, bands at 4 k-points): 10 s on 4 vCPUs (AMD EPYC).", "Our DFT code, r²SCAN DFPT Γ-point phonons, permittivity and Born charges with their ground state (8 atoms, 5×5×5 k-mesh, 7×7×7 k-mesh for the density and further k-points of its own for the field's response): 66 s on 16 vCPUs (AMD EPYC).", "pydefect, finite-size charge corrections, 6 runs: 2 to 3 s each on 4 vCPUs (Intel Xeon), summing to 13 s.", "Its runs, timed or not, include those on the perfect crystal, and any on an element, but not those behind its hull of competing phases."]}}